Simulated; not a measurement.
{"conductor": "Cu (fcc)", "boundary": "Σ7 (111) twist boundary", "disorientation_deg": 38.2, "guest": "Ag", "series": ["The resistance that guests add to the Σ7 (111) twist boundary of Cu (fcc)", "The resistance that Ag adds to conductors' grain boundaries"], "method": "Landauer transmission at zero bias between two semi-infinite perfect crystals, from plane-wave PAW DFT in our DFT code, in r²SCAN, PBEsol and LAK (the meta-GGA of Lebeda, Aschebrock and Kümmel), all on one structure. The junction's potential comes from a slab of 161 atoms, with about 15 Å or more of each crystal, k-points that span 38 Å or more, a Gaussian smearing of 0.1 eV and no search for lower electronic states. Each crystal's potential comes from a bulk run of its own. The plane waves fade out smoothly around 450 eV in r²SCAN, 360 eV in PBEsol and 570 eV in LAK. The conductance per area, G, is averaged over the electrons' energies at 300 K, with the atoms at rest, and is summed over 1,584 inequivalent k-points in r²SCAN, which the program refined. With G₁ and G₂ the perfect crystals' ballistic conductances, the specific resistance is 1/G − (1/G₁ + 1/G₂)/2, a formula that takes the arriving electrons' directions to be randomised. 1 fΩ m² is 10⁻¹⁵ Ω m². Those sizes and methods are of the cell with 2.58 guests per nm². The clean boundary has the same cutoffs, in its own repeat.", "structure_found_by": "The clean boundary is flat, ordered and at 0 K. 3,445 trials on interatomic potentials, ranked by the learned potential PET-MAD, proposed its forms. r²SCAN relaxed the best in a periodic bicrystal, whose boundaries are about 14 Å apart, and this is the lowest that ended soundly, or the simplest that ties with it. It was then set between two perfect crystals at r²SCAN's lattice, which were held at the offset of that bicrystal's grains, and r²SCAN relaxed the 19 Å between them again, in a slab with about 7 Å or more of each. At 0.86 guests per nm², a learned potential proposed the guest's sites, r²SCAN relaxed 12 of them, and the lowest sound one was taken. Each denser cell starts from that site in a smaller repeat, with no new search, so it needn't be the lowest form at its coverage, and whether it would form wasn't calculated. Every cell was relaxed as a bicrystal with guests at one of its two boundaries, whose grains could part and slide, and then between perfect crystals as the clean one was. The guests are an ordered array, and not a random one. The dilute guest had no moment over 0.1 μB, so no cell has spin.", "tests": "On 15 ordered grain boundaries in 11 conductors, 25 Å of each crystal in the slab changed the resistance by at most 0.5%. Relaxing a region about 10 Å thicker around each of those boundaries changed its resistance by at most 2%. As a second code, SIESTA with TBtrans repeated 200 of our smaller ordered boundaries in PBEsol, on the same structures and by the same formula. Of those, 95 had a guest, and 183 were drawn at random. It gave no result on 2 more. Our DFT code's whole resistance differed from SIESTA's by a median 1.3%, and by at most 20%. In seven null tests, in which the guest was the host's own atom in a shaken supercell, the resistance came within 1.5% of the clean boundary's, and our margin for a real change is twice that. Without the refined run, what the guests add in the main method moved by a median 0.2% of the clean boundary's resistance, and by at most 3%, in 51 cells of 19 cases. A null test at copper's coherent twin was then 3.6% off, so without that run the margin is 7% at a boundary that reflects under a tenth.", "lab_check": "We found no usable measurement of what a known amount of an impurity adds to a boundary's resistance. On elemental metals' clean boundaries this method missed its lab check, as in earlier studies, since real polycrystals resisted up to several times as much.", "the_dilute_site": {"about": "In r²SCAN, PBEsol and RPBE, on r²SCAN's structures, scaled to each method's lattice, at a fixed length and at 0 K. A negative energy favours the boundary over the guest's lowest site in the bulk. In 20 tests, twice the area moved such an energy by about 0.04 eV on average (3 to 6% of the mean size), and by 0.2 eV at most. The lab check above isn't of these energies.", "sort": "in place of Cu", "distance_from_the_boundary's_plane_A": 1.03, "segregation_energy_eV": {"r²SCAN": -0.18, "PBEsol": -0.16, "RPBE": -0.14}}, "by_coverage": [{"guests_per_nm2": 0.86, "guests'_spacing_along_their_rows_and_between_those_A": [11.6, 10.0], "doubts": ["Some of these results are doubtful; see the notes after them."], "results": {"r²SCAN": {"specific_resistance_fOhm_m2": 0.105, "conductance_per_fOhm_m2": 0.9981, "perfect_crystal's_ballistic_conductance_per_fOhm_m2": 1.12, "percent_of_channels_reflected": 10.5, "percent_that_must_reflect_for_want_of_a_channel_at_the_same_wavevector_of_this_cell": 1.0, "program's_estimate_of_the_k_sum's_error_in_the_conductance_percent": 0.3}, "PBEsol": {"specific_resistance_fOhm_m2": 0.108, "conductance_per_fOhm_m2": 0.995, "perfect_crystal's_ballistic_conductance_per_fOhm_m2": 1.11, "percent_of_channels_reflected": 10.7, "percent_that_must_reflect_for_want_of_a_channel_at_the_same_wavevector_of_this_cell": 1.0, "program's_estimate_of_the_k_sum's_error_in_the_conductance_percent": 0.3}, "LAK": {"specific_resistance_fOhm_m2": 0.106, "conductance_per_fOhm_m2": 0.9975, "perfect_crystal's_ballistic_conductance_per_fOhm_m2": 1.12, "percent_of_channels_reflected": 10.6, "percent_that_must_reflect_for_want_of_a_channel_at_the_same_wavevector_of_this_cell": 1.0, "program's_estimate_of_the_k_sum's_error_in_the_conductance_percent": 0.7}}, "clean_boundary's_specific_resistance_fOhm_m2": {"r²SCAN": 0.104, "PBEsol": 0.106, "LAK": 0.105}, "added_resistance_fOhm_m2": {"r²SCAN": 0.002, "PBEsol": 0.002, "LAK": 0.002}, "added_as_percent_of_the_clean": {"r²SCAN": 2, "PBEsol": 2, "LAK": 2}, "agreement": "The change is within our margin of 3% in every method.", "in_r²SCAN": {"guest's_neighbours_within_1.25_times_its_shortest_bonds_A": {"Cu": [2.43, 2.6, 2.6, 2.61, 2.61, 2.61, 2.62, 2.62, 2.62, 2.63]}, "widening_over_the_clean_boundary_A": 0.03, "grains'_slide_from_the_start_A": 0.27, "largest_change_in_a_distance_under_3.5_A_from_the_start_A": 1.96, "guest's_Bader_charge_e": -0.12}, "notes_on_the_results": {"doubts": ["From its start at the searched site the grains slid by 0.3 Å, and neighbours' distances changed by up to 2.0 Å. So the boundary has changed its form, and the added resistance includes that.", "In r²SCAN and PBEsol and LAK this cell or the clean one lacks the second, refined self-consistent run, so their difference is less sure."]}}, {"guests_per_nm2": 2.58, "guests'_spacing_along_their_rows_and_between_those_A": [6.7, 5.8], "doubts": ["Some of these results are doubtful; see the notes after them."], "results": {"r²SCAN": {"specific_resistance_fOhm_m2": 0.12, "conductance_per_fOhm_m2": 0.9844, "perfect_crystal's_ballistic_conductance_per_fOhm_m2": 1.12, "percent_of_channels_reflected": 11.8, "percent_that_must_reflect_for_want_of_a_channel_at_the_same_wavevector_of_this_cell": 4.0, "program's_estimate_of_the_k_sum's_error_in_the_conductance_percent": 0.2}, "PBEsol": {"specific_resistance_fOhm_m2": 0.122, "conductance_per_fOhm_m2": 0.9808, "perfect_crystal's_ballistic_conductance_per_fOhm_m2": 1.11, "percent_of_channels_reflected": 12.0, "percent_that_must_reflect_for_want_of_a_channel_at_the_same_wavevector_of_this_cell": 4.0, "program's_estimate_of_the_k_sum's_error_in_the_conductance_percent": 0.1}, "LAK": {"specific_resistance_fOhm_m2": 0.121, "conductance_per_fOhm_m2": 0.983, "perfect_crystal's_ballistic_conductance_per_fOhm_m2": 1.12, "percent_of_channels_reflected": 11.9, "percent_that_must_reflect_for_want_of_a_channel_at_the_same_wavevector_of_this_cell": 3.0, "program's_estimate_of_the_k_sum's_error_in_the_conductance_percent": 0.4}}, "clean_boundary's_specific_resistance_fOhm_m2": {"r²SCAN": 0.104, "PBEsol": 0.106, "LAK": 0.105}, "added_resistance_fOhm_m2": {"r²SCAN": 0.016, "PBEsol": 0.016, "LAK": 0.016}, "added_as_percent_of_the_clean": {"r²SCAN": 15, "PBEsol": 16, "LAK": 15}, "agreement": "All 3 methods with a value have it raise the resistance, by 15% to 16%.", "in_r²SCAN": {"guest's_neighbours_within_1.25_times_its_shortest_bonds_A": {"Cu": [2.43, 2.58, 2.58, 2.59, 2.59, 2.59, 2.59, 2.62, 2.62, 2.63]}, "widening_over_the_clean_boundary_A": 0.08, "grains'_slide_from_the_start_A": 0.4, "largest_change_in_a_distance_under_3.5_A_from_the_start_A": 2.01, "guest's_Bader_charge_e": -0.12}, "notes_on_the_results": {"doubts": ["From its start at the searched site the grains slid by 0.4 Å, and neighbours' distances changed by up to 2.0 Å. So the boundary has changed its form, and the added resistance includes that.", "In r²SCAN and PBEsol and LAK this cell or the clean one lacks the second, refined self-consistent run, so their difference is less sure."]}}], "the_boundary": {"about": "In r²SCAN, for the clean boundary in the periodic bicrystal. A bond joins atoms within 3.05 Å. An atom is disturbed if its neighbours lie, as a root mean square, over a tenth of the shortest bond from their places in either grain.", "lattice_constants_A": [3.576, 3.576, 3.576], "energy_J_m2": 0.41, "excess_volume_A3_per_A2": 0.11, "repeat's_area_A2": 38.8, "the_boundary's_plane_is": "no mirror or glide plane", "disturbed_atoms_per_nm2": 36.1, "net_bonds_missing_per_nm2": 5.2, "shortest_distances_A": {"bicrystal": {"Cu–Cu": 2.35}, "bulk": {"Cu–Cu": 2.53}}}, "structure_at_2.58_guests_per_nm2": {"guest's_place_among_the_atoms_between_counted_from_0": 35, "repeat_in_the_plane_A": [[6.6894, 0.0, 0.0], [3.3447, 5.7932, 0.0]], "lower_crystal": {"fills_the_heights_below_A": 3.159, "vectors_A": [[0.4778, -2.4828, 0.0], [2.3891, -0.8276, 0.0], [0.9556, -1.1035, 2.0644]], "atoms_A": [["Cu", 5.117, 5.207, 6.255]]}, "atoms_between_A": [["Cu", 0.817, 0.518, 4.19], ["Cu", 6.55, 5.481, 4.19], ["Cu", 8.939, 4.655, 4.192], ["Cu", 4.637, 3.827, 4.19], ["Cu", 7.027, 3.0, 4.192], ["Cu", 2.727, 2.171, 4.192], ["Cu", 5.116, 1.344, 4.19], ["Cu", 5.115, 5.206, 6.252], ["Cu", 6.074, 0.243, 6.254], ["Cu", 3.683, 1.064, 6.254], ["Cu", 5.589, 2.724, 6.254], ["Cu", 1.292, 1.898, 6.259], ["Cu", 3.202, 3.548, 6.26], ["Cu", 7.507, 4.377, 6.26], ["Cu", 3.681, 4.927, 8.313], ["Cu", 2.247, 0.792, 8.313], ["Cu", 6.072, 4.102, 8.314], ["Cu", 6.539, 1.633, 8.321], ["Cu", 7.999, 5.757, 8.321], ["Cu", 4.151, 2.431, 8.322], ["Cu", 8.459, 3.273, 8.341], ["Cu", 0.785, 0.542, 10.345], ["Cu", 6.589, 5.49, 10.346], ["Cu", 4.626, 3.788, 10.348], ["Cu", 8.955, 4.643, 10.414], ["Cu", 7.02, 3.017, 10.416], ["Cu", 2.709, 2.154, 10.417], ["Cu", 5.114, 1.343, 10.43], ["Cu", 5.12, 5.212, 12.214], ["Cu", 3.236, 3.506, 12.496], ["Cu", 1.233, 1.887, 12.499], ["Cu", 6.056, 0.188, 12.5], ["Cu", 7.522, 4.417, 12.506], ["Cu", 5.629, 2.732, 12.508], ["Cu", 3.651, 1.096, 12.51], ["Ag", 5.069, 5.147, 14.644], ["Cu", 7.006, 3.432, 14.67], ["Cu", 4.542, 2.618, 14.673], ["Cu", 2.614, 4.349, 14.675], ["Cu", 4.188, 0.166, 14.681], ["Cu", 2.263, 1.888, 14.683], ["Cu", 6.497, 1.094, 14.687], ["Cu", 8.418, 3.222, 16.77], ["Cu", 6.015, 2.409, 16.769], ["Cu", 8.915, 5.712, 16.771], ["Cu", 3.639, 1.548, 16.771], ["Cu", 6.535, 4.869, 16.802], ["Cu", 4.096, 4.028, 16.803], ["Cu", 1.246, 0.766, 16.805], ["Cu", 5.074, 1.29, 18.839], ["Cu", 7.95, 4.602, 18.848], ["Cu", 7.457, 2.125, 18.849], ["Cu", 3.159, 2.936, 18.849], ["Cu", 5.551, 3.774, 18.85], ["Cu", 2.685, 0.461, 18.851], ["Cu", 3.641, 5.428, 18.851], ["Cu", 4.119, 0.187, 20.912], ["Cu", 6.506, 1.014, 20.912], ["Cu", 2.205, 1.84, 20.914], ["Cu", 4.596, 2.668, 20.911], ["Cu", 6.985, 3.498, 20.913], ["Cu", 2.686, 4.323, 20.914], ["Cu", 5.073, 5.151, 20.915]], "upper_crystal": {"fills_the_heights_above_A": 21.945, "vectors_A": [[1.9113, -1.6552, 0.0], [2.3891, 0.8276, 0.0], [1.4334, -0.2759, 2.0644]], "atoms_A": [["Cu", 6.029, 6.254, 18.848]]}}, "run_times": ["r²SCAN relaxation between two leads, in our DFT code (105 atoms): 12 s on one H200.", "r²SCAN relaxation of a bicrystal and its third vector, in our DFT code, 2 runs (91 to 273 atoms): 27 to 68 s each on one H100.", "r²SCAN relaxation of a bicrystal and its third vector, in our DFT code, 2 runs (91 to 273 atoms): 132 to 540 s each on 32 vCPUs (Intel Xeon).", "r²SCAN relaxation between two leads, in our DFT code, 2 runs (105 to 315 atoms): 18 to 33 s each on one H100.", "r²SCAN transmission in our DFT code, 3 runs (161 to 483 atoms): 261 to 1,219 s each on one H100.", "PBEsol transmission in our DFT code, 3 runs (161 to 483 atoms): 233 to 1,000 s each on one H100.", "LAK transmission in our DFT code, 3 runs (161 to 483 atoms): 260 to 2,656 s each on one H100."]}